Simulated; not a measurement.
{"formula": "ZnIrAsO6", "space_group": "P-31c", "property": "Mössbauer parameters", "of": {"nucleus": "193Ir"}, "method": {"name": "r²SCAN", "program": "dft", "known_error": "These runs use the DFT code's usual PAW data, as the ground state did."}, "notes": ["The hyperfine field rests on the calculated magnetic order, leaves out its orbital and dipolar parts, which can be as large, and isn't given as a value. It has hardly been tested at this nucleus, and may be several times off.", "Spin–orbit coupling is left out, which can move the gradients at and beside Ir. In our tests it moved some heavy elements' by next to nothing, and Bi's in Bi₂Se₃ by over half.", "The gradients are those of the magnetic state, whose order, uneven filling of the orbitals or slight distortion can give a site a gradient or an asymmetry that the structure's symmetry forbids.", "The gradient at Ir depends on how its open d shell is filled, which spin–orbit coupling, left out here, can change. In our tests on four salts of Fe with nearly degenerate d orbitals, the splittings were mostly 1.6 to 3 times too large.", "The remaining notes are on the crystal's structure and ground state.", "Without a U, r²SCAN can turn an insulating oxide or halide with moments into a metal.", "The magnetic orders were compared without spin–orbit coupling, which is strong on Ir, and can change which is lowest.", "r²SCAN can give a metal moments that are too large, or that the real one lacks, and can choose the wrong order."], "caution": "The crystal's structure or ground state is in some doubt; see the notes after the results.", "structure": {"cell": {"a": 4.982, "c": 8.78}, "sites": [["Zn", "2b", 0, 0, 0], ["Ir", "2c", "1/3", "2/3", 0.25], ["As", "2d", "2/3", "1/3", 0.25], ["O", "12i", 0.0166, 0.3628, 0.6351]], "relaxed_in": "r²SCAN", "starting_structure": "a calculated one from the Alexandria database"}, "values": {"sites": {"Ir": {"isomer_shift_mm_per_s": -0.14, "quadrupole_splitting_mm_per_s": 0.88, "Vzz_1e21_V_per_m2": 5.69, "asymmetry": 0, "Vzz_axis": "along c", "contact_hyperfine_field_T": null}}}, "ground_state": {"method": "r²SCAN", "program": "dft", "energy_above_hull_meV_per_atom": 70, "magnetic_order": "antiferromagnetic"}, "notes_on_the_results": {"notes": ["The parameters are for atoms at rest. Velocities are for the γ ray of 73 keV. The splitting has the sign of eQVzz, for the ground level's tabulated quadrupole moment Q of +751 mb (Stone, IAEA, INDC(NDS)-0833, 2021).", "At Ir the calculation gives a contact hyperfine field of size 45.6 T.", "By Löwdin's projections in the DFT code, Ir's d orbitals hold 6.79 electrons, and dxy + dx²−y² − (dxz + dyz)/2 − dz² is −0.13, with z along the axis of Vzz. These counts move charge from anions to cations, so they compare only between sites with like neighbours, and to about 0.03 electron. A positive imbalance makes Vzz more positive, but uneven p orbitals, which aren't counted, often outweigh it.", "The isomer shift is against Ir metal, from the density at the nucleus by a straight line that is fitted to the measured shifts of 7 sites. So few sites make the known error itself unsure, and five of them are complex ions, which we calculated in salts of our own choice.", "The remaining notes are on the crystal's structure and ground state.", "The Ir ions lie on a symmetry axis and, by a rough count from the net moment, may have their d level partly filled, and no run started from a Jahn–Teller distortion that alternates from ion to ion. So r²SCAN could have missed a gap that needs such a distortion, or an order of the orbitals or charges.", "Spin–orbit coupling takes the ground state's density of states at the Fermi level from 0.09 to 0.12 per eV per atom.", "By the formula's charges, its Ir has four 5d electrons, and in an octahedron spin–orbit coupling usually leaves such an ion with no moment (J = 0). So the real crystal may well have no moments on Ir, and no order of them. In our tests K₂OsBr₆ and Ba₂YIrO₆ kept their moments even with the coupling, though both are really non-magnetic (Warzanowski et al., doi:10.1103/PhysRevB.108.125120, 2023; and Hammerath et al., arXiv:1707.06027, 2017)."]}, "run_times": {"this_property": ["r²SCAN single point with electric field gradients (18 atoms, 1,296 k-points, spin-polarised): 2.3 min on 16 vCPUs (Intel Xeon).", "r²SCAN single point with electric field gradients on a coarser k-mesh as a check (18 atoms, 600 k-points, spin-polarised): 2.2 min on 4 vCPUs (Intel Xeon).", "r²SCAN single point (18 atoms, 384 k-points, spin-polarised): 36 s on 16 vCPUs (AMD EPYC).", "Together these used 56 vCPU-minutes."]}}